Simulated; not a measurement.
{"formula": "Ce6Pd6P17", "space_group": "I-43m", "property": "relaxed structure and formation energy", "method": {"name": "r²SCAN", "program": "dft", "known_error": "On compounds other than oxides and halides in our tests, it missed measured formation enthalpies by 0.06 eV per atom and volumes by 1.6% on average. Its competing phases and elements may have used any of our builds. Put on one zero, their energies agreed within 0.13 meV per atom in nine of ten, but about one magnetic run in fifty ended in another state."}, "notes": ["The hull is built from a list of measured and predicted phases of these elements, in the same method. Most of those were relaxed by a learned potential and then loosely by DFT, which in a few left the potential's cell as it was.", "In our tests the cohesive energies of 22 transition metals missed by 0.4 eV per atom on average, and a compound carries its elements' errors in proportion.", "The states at the Fermi level are averaged over about 0.1 eV.", "A label such as P1 counts that element's sites, in the structure's order.", "The formation energy is relative to fcc Ce, fcc Pd (ferromagnetic in r²SCAN, unlike the real metal; the moments lower that metal by about 10 meV per Pd atom) and black P (measured enthalpies usually start from red P or else from white P, which lies higher).", "Our list of phases has no other structure of this formula, so none was compared.", "r²SCAN leaves the 4f electron of trivalent Ce at the Fermi level, which can make an insulator a metal. A partly filled 4f shell has several states in r²SCAN, and a calculation can end in one that is up to 0.1 eV per atom above the lowest.", "r²SCAN can give a metal moments that are too large, or that the real one lacks, and can choose the wrong order.", "The moment on Ce is the spin alone, without the orbital moment, which opposes the spin and is usually larger."], "caution": "Some of these results are doubtful; see the notes after them.", "structure": {"cell": {"a": 10.404}, "sites": [["Ce", "12e", 0.2846, 0, 0], ["Pd", "12d", 0.25, 0.5, 0], ["P", "2a", 0, 0, 0], ["P", "8c", 0.2178, 0.2178, 0.2178], ["P", "24g", 0.2104, 0.2104, 0.4293]], "relaxed_in": "r²SCAN", "before_relaxation": {"source": "a measured one from the Crystallography Open Database", "space_group": "I-43m", "cell": {"a": 10.339}, "sites": [["Ce", "12e", 0.29, 0, 0], ["Pd", "12d", 0.25, 0.5, 0], ["P", "2a", 0, 0, 0], ["P", "8c", 0.2148, 0.2148, 0.2148], ["P", "24g", 0.2015, 0.2015, 0.4323]]}}, "values": {"formation_energy_eV_per_atom": -0.99, "energy_above_hull_meV_per_atom": 36, "cohesive_energy_eV_per_atom": 4.64, "band_gap_eV": 0.0, "states_at_fermi_level_per_eV_per_atom": 0.25, "unenhanced_sommerfeld_coefficient_mJ_per_K2_per_mol_of_atoms": 0.58, "density_g_per_cm3": 5.92, "volume_Å3_per_atom": 19.42, "magnetic_order": "ferromagnetic", "kind_of_order_is_decided_in_this_method": false, "net_moment_μB_per_formula_unit": 6.44, "dimensions_of_bonding": 3, "is_polar": false, "nearest_neighbours_Å": {"P–P": 2.2, "Pd–P": 2.35, "Ce–P": 2.96}, "neighbours": {"Ce": "9 P at 2.96 to 3.44 Å and 4 Pd at 3.43 Å", "Pd": "4 P at 2.35 Å and 4 Ce at 3.43 Å", "P1": "6 Ce at 2.96 Å", "P2": "3 P at 2.20 Å and 3 Ce at 3.28 Å", "P3": "1 P at 2.20 Å, 2 Pd at 2.35 Å and 2 Ce at 3.10 Å"}, "shortest_distances_of_other_pairs_Å": {"Pd–Pd": 3.68}, "lowest_mixture_of_other_formulas": [{"formula": "PdP2", "space_group": "C2/c", "share_of_atoms": 0.562, "formation_energy_eV_per_atom": -0.497, "structure_is_from": "the Materials Project"}, {"formula": "CeP", "space_group": "Fm-3m", "share_of_atoms": 0.394, "formation_energy_eV_per_atom": -1.767, "structure_is_from": "the Materials Project"}, {"formula": "Ce2Pd4P3", "space_group": "I-4m2", "share_of_atoms": 0.044, "formation_energy_eV_per_atom": -1.14, "structure_is_by_analogy": true}], "energy_above_that_mixture_meV_per_atom": 36}, "measured": ["Measured at an unlisted temperature: a = 10.339 Å (Jeitschko and Hofmann, Journal of the Less-Common Metals 95, 317, 1983; COD 1541775). The relaxed volume is 1.9% larger. In the measured cell, the relaxed fractional coordinates put every atom within 0.14 Å of its measured place. One Pd atom's 4 nearest P in the measured crystal lie at a mean of 2.25 Å, and in the relaxed one the same atoms lie at a mean of 2.35 Å. One P atom's 3 nearest P in the measured crystal lie at a mean of 2.26 Å, and in the relaxed one the same atoms lie at a mean of 2.20 Å. Either the calculation or the measurement may be at fault, since published coordinates are often much less sure than the cell.", "Measured: volume 19.05 Å³/atom (diffraction)."], "notes_on_the_results": {"notes": ["DFT reaches this structure both by itself and after a learned potential has taken the relaxation's first steps. No distortion of lower symmetry was looked for, except any that an order of spins or orbitals brings, so the crystal may be unstable against one.", "Through its 9 P, Ce shares faces with 4 Ce, edges with 4 Pd, and corners with 9 Ce and 4 Pd. Through its 4 P, Pd shares edges with 4 Ce, and corners with 4 Ce and 4 Pd (Pd–P–Pd 103°).", "The relaxed crystal is itself among the listed phases, one from the Materials Project, and the Materials Project or the COD lists a sample in its space group.", "The magnetic order is undecided, since the lowest states are too close to rank with confidence."]}, "run_times": {"relaxation_and_ground_state": ["r²SCAN single point, 2 runs (29 atoms, 3×3×3 k-mesh, spin-polarised): 3.0 to 5.1 min each on 4 vCPUs (AMD EPYC).", "r²SCAN single point, 13 runs (spin-polarised): from 91 s (29 atoms, 128 k-points, light settings) to 29 min (58 atoms, 64 k-points, light settings) on 16 vCPUs, summing to 90 min.", "r²SCAN single point, 6 runs (spin-polarised): from 7.4 min (58 atoms, 64 k-points, light settings) to 51 min (58 atoms, 96 k-points) on 32 vCPUs, summing to 2.9 h.", "r²SCAN relaxation, 3 runs (spin-polarised): from 2.5 min (29 atoms, 3×3×3 k-mesh, 6 steps) to 56 min (58 atoms, 32 k-points, 6 steps) on 16 vCPUs (AMD EPYC), summing to 66 min.", "r²SCAN relaxation, 2 runs (58 atoms, spin-polarised): 48 min (48 k-points, 5 steps) and 2.0 h (96 k-points, 4 steps) on 32 vCPUs.", "r²SCAN single point (29 atoms, 5×5×5 k-mesh, light settings): 25 s on 4 vCPUs (AMD EPYC).", "r²SCAN single point, 4 runs (58 atoms, spin-polarised): from 4.0 min (64 k-points, light settings) to 12 min (96 k-points) on 16 vCPUs, summing to 30 min.", "r²SCAN relaxation, with its SCF unconverged, 3 runs (58 atoms, spin-polarised): from 20 min (48 k-points) to 3.4 h (96 k-points) on 16 vCPUs (AMD EPYC), summing to 5.0 h.", "r²SCAN single point, with its SCF unconverged, 3 runs (spin-polarised): from 19 min (29 atoms, 180 k-points) to 49 min (58 atoms, 96 k-points) on 16 vCPUs, summing to 1.9 h.", "r²SCAN relaxation, 2 runs (58 atoms, 32 k-points, spin-polarised): 3.7 min (4 steps) and 6.8 min (5 steps) on 16 vCPUs (AMD EPYC).", "r²SCAN relaxation, out of memory (58 atoms, 96 k-points, spin-polarised): 8 s on 32 vCPUs (AMD EPYC).", "r²SCAN relaxation, unfinished (58 atoms, 96 k-points, spin-polarised): 13 h on 16 vCPUs (AMD EPYC).", "r²SCAN single point with band energies, with its SCF unconverged (29 atoms, 180 k-points, bands at 152 k-points, spin-polarised): 24 min on 16 vCPUs (AMD EPYC).", "r²SCAN single point with band energies (29 atoms, 180 k-points, bands at 152 k-points, spin-polarised): 15 min on 32 vCPUs (AMD EPYC).", "Together these used 564 vCPU-hours."]}}